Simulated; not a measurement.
{"formula": "LaMg4Cu2", "space_group": "Cmmm", "property": "electric field gradients and quadrupole couplings", "method": {"name": "r²SCAN", "program": "dft", "known_error": "In our tests on 74 crystals, 83 quadrupole couplings of various elements lay typically 10% from the measured ones, and within 25% four times in five, though small ones can be far off."}, "notes": ["The gradients are for atoms at rest. Vzz is the tensor's principal value of largest size. A coupling is the size of eQVzz/h, for the isotope's tabulated quadrupole moment Q (Stone, IAEA, INDC(NDS)-0833, 2021). A site's number counts its element's sites in the structure's order."], "caution": "Some of these results are doubtful; see the notes after them.", "values": {"sites": {"La": {"Vzz_1e21_V_per_m2": 6.73, "asymmetry": 0.04, "isotope": "139La", "quadrupole_coupling_size_MHz": 33.5, "highest_NQR_line_MHz": 7.18}, "Mg1": {"Vzz_1e21_V_per_m2": 0.56, "asymmetry": 0.54, "isotope": "25Mg", "quadrupole_coupling_size_MHz": 2.7, "highest_NQR_line_MHz": 0.771}, "Mg2": {"Vzz_1e21_V_per_m2": 0.5, "asymmetry": 0.03, "isotope": "25Mg", "quadrupole_coupling_size_MHz": 2.39, "highest_NQR_line_MHz": 0.717}, "Cu": {"Vzz_1e21_V_per_m2": -2.46, "asymmetry": 0.09, "Vzz_axis": "along b (towards a neighbouring Cu)", "isotope": "63Cu", "quadrupole_coupling_size_MHz": 13.1, "highest_NQR_line_MHz": 6.54}}}, "structure": {"cell": {"a": 4.289, "b": 16.568, "c": 4.254}, "sites": [["La", "2a", 0, 0, 0], ["Mg", "4i", 0, 0.323, 0], ["Mg", "4j", 0, 0.1758, 0.5], ["Cu", "4j", 0, 0.4263, 0.5]], "relaxed_in": "r²SCAN", "starting_structure": "a calculated one from the Alexandria database"}, "ground_state": {"method": "r²SCAN", "program": "dft", "energy_above_hull_meV_per_atom": 40, "magnetic_order": "none"}, "notes_on_the_results": {"notes": ["By Löwdin's projections, Cu's d orbitals hold 9.79 electrons, and dxy + dx²−y² − (dxz + dyz)/2 − dz² is −0.01, with z along the axis of Vzz. These counts move charge from anions to cations, so they compare only between sites with like neighbours, and to about 0.03 electron. A positive imbalance makes Vzz more positive, but uneven p orbitals, which aren't counted, often outweigh it.", "At La, Mg1 and Mg2, a coarser mesh of k-points may change the gradient by up to a quarter, or by 0.04 × 10²¹ V/m² where it is small.", "The remaining notes are on the crystal's structure and ground state.", "Another structure of this formula, one from Alexandria in space group P4_2/mnm, lies 12 meV per atom below the crystal."]}, "run_times": {"this_property": ["r²SCAN single point with electric field gradients, 2 runs (7 atoms): 7 s (1,200 k-points) and 9 s (2,500 k-points) on 16 vCPUs.", "r²SCAN single point (7 atoms, 540 k-points): 21 s on 4 vCPUs (AMD EPYC).", "Together these used 5.7 vCPU-minutes."]}}